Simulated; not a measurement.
{"title": "Selective deposition: RuO₄ [ruthenium tetroxide] on a layer of the inhibitor pyridine on bare TiN(100)", "layer": {"each_molecule_binds_by": "pyridine → C₅H₄N* + ½ H₂", "molecules_in_the_full_cell": 8, "molecules_per_nm2": 4.5, "note": "The layer is taken as given here, whether or not it would form and last at a process's temperature."}, "notation": "A star marks what is bound to the surface, and an inhibitor's group is written as its formula in square brackets.", "series": [{"series": "Selective deposition: RuO₄ [ruthenium tetroxide] on a layer of pyridine on each surface", "what_changes": "the surface"}, {"series": "Selective deposition: each precursor on a layer of pyridine on bare TiN(100)", "what_changes": "the precursor"}, {"series": "Selective deposition: RuO₄ [ruthenium tetroxide] on a layer of each inhibitor on bare TiN(100)", "what_changes": "the inhibitor"}], "method": {"slab": "The slab was cut from the bulk crystal, with 4 atomic layers. The lowest 2 are held at the bulk's places. Its pattern was then repeated in a wider cell. Learned potentials proposed the layer's packing. For this record DFT relaxed all but the 80 held atoms of the slab's 240 (Ti₈₀C₄₀H₃₂N₈₈), in a periodic cell of 13.36 by 13.36 Å at 90° (1.78 nm²) that is 25 Å high. Those atoms and that height are the full layer's.", "dft": "Plane-wave PAW DFT, with a cutoff of 540 eV (around which the plane waves fade out), a 2×2 mesh of k-points shifted from Γ by 0.5 and 0.5 of a step, Gaussian smearing of 0.2 eV and a dipole correction. Each gas is one molecule in a box, at the same cutoff. Structures were converged on r²SCAN+rVV10's own forces, to 0.05 eV/Å, or at worst 0.1, unless a doubt says otherwise, by our optimiser, in which a learned potential only chooses the next point. Each energy is then a single point with a search for lower electronic states, magnetic ones included. The values in optB88-vdW and rev-vdW-DF2 are such single points on r²SCAN+rVV10's structures, and not those methods' own minima or saddles.", "search": "The structures were proposed by the potential PET-MAD (PET-MAD-S 1.6, learned from r²SCAN without spin), with D3(BJ) added. For binding, the whole precursor was dropped on the layer from up to 22 starts, and the lowest were briefly annealed with the layer. A reaction's own start counts as bound too, unless the potential's way in to it has a hump that would hinder it. A lower start behind such a hump is noted, or listed as a reaction if it binds by over 1.8 eV. Each search's energies count from the lowest, in DFT, of a few forms of the layer alone, among them any lower one that it had itself made. These reactions were searched, unless a note says otherwise: the sort that is fastest on the clean face and up to two others, at the roomiest places that the layer leaves, and the likeliest of a few sorts of attack on the inhibitor. For each, the precursor was lowered into the layer from up to 22 starts, held with its bonds half made, and annealed. The lowest structures were climbed to saddles, or scanned along those bonds. Where the top was low, the precursor was also drawn back out by stages, to look for a higher point on its way in. DFT then converged the best path's top and its products, but didn't follow the path between them. A saddle has a negative curvature in DFT along the reacting bonds, and may have soft unstable motions besides. Where none was reached, the top is a structure that springs held, without the springs' energy, which can lie above or below the true saddle. Where the way in has a top too, the values are for the one whose free energy at 500 K is estimated to be higher, and each rate takes whichever is higher by its own method and temperature. A second learned potential also annealed some of the best structures, and its structure is used where DFT found that clearly lower. A lower pose or path, or another reaction altogether, may exist.", "warnings": "The optimiser's points go through the program's interface for dynamics, which can warn of a trajectory's energy whenever the search jumps to an unrelated structure. A real change of electronic state at a given structure shows against its single point, and is then listed as a doubt.", "states": "All of these are r²SCAN+rVV10's, unless a key names another method. An atom's number is its place in the cell, and a bonded neighbour is any atom within about 1.3 times the sum of the covalent radii, which at a saddle can be a mere contact. Energies count from the surface before the step, with any arriving gas far away. The dipole is the whole cell's, and is positive where its positive end is on top. The room above a site is the mean distance to the inhibitors' nearest heavy atom from points 1.5, 3 and 4.5 Å above it, each counted up to 6 Å. Positions are those of the precursor and the atoms that hold it, with the vacuum along +z.", "rates": "Rates are by transition-state theory, from each named method's energies on r²SCAN+rVV10's structures, with a value for each temperature. The spread is the range of the methods' logarithms. rev-vdW-DF2 and optB88-vdW are close kin, so their agreement shows little. Gases are ideal, with their translation, rigid rotation, symmetry number and spin. Vibrations from the clean face are r²SCAN+rVV10's harmonic ones for the same sort of state without the inhibitor, so they leave out any entropy that crowding takes. Estimated vibrations come from a rule of ours, which turns a gas's rigid motions into soft vibrations and is fitted to calculated ones, so their prefactors are only typical ones. On 919 calculated states, most of them outside that fit, it misses the free energy's thermal part by 12% on average (about 13-fold in a rate at 280 °C), and by far more with bulky ligands, so it's shifted to match a like calculated state where there is one. Every site is taken to cover 0.2 nm², to match the calculated one, to ignore its neighbours and to trap each molecule that strikes it while it's empty. Desorption follows from that by detailed balance. “At once” marks a constant over kT/h, about 10¹³ s⁻¹, where this theory fails and no spread is given. A reaction's rate is how fast an unreacted site is converted for good, if that were its only reaction. A product can fall back until its by-product leaves, or until a further step uses it up, which is assumed to take a second. Only the time that a site spends unreacted is counted, so a rate can exceed that step's. A reaction with no barrier, whose product lies below the bound molecule, is taken straight from the gas, with no wait as that molecule, so its rate is an upper limit. The rate includes the wait for a molecule, so it can't exceed the collisions, and methods that all reach that limit may still differ on the barrier. Tunnelling, other conformers and a weakly bound molecule's free gliding are left out, so the spread isn't the whole error. These are single steps on an ideal face, and not rates of growth."}, "known_errors": ["This method's transition states missed our check against measurements: r²SCAN+rVV10 put 18 of 19, mostly of small molecules on silicon and metals, lower against the gas than experiments do, and was off by 0.38 eV on average (76% of their mean size, or 3.7 decades in a rate at 250 °C), and rev-vdW-DF2 by 0.30 eV (59%). A second check judged r²SCAN+rVV10's mean errors by pass marks that we fixed beforehand. Its measurements are mostly of small molecules, and its desorptions mostly of weakly bound ones, near 200 K. The 55 free-energy barriers to desorption from metals were 22% off, mostly too high, which passes, but is no better than guessing one value for all (rev-vdW-DF2 was 30% off, mostly too low, and misses). Without Au and Ag r²SCAN+rVV10's error is 32%, which would miss. The 31 on bare oxides and graphite were 18% off, which passes (rev-vdW-DF2 was 29% off, and misses). The 20 prefactors of desorption were 1.5 decades off, mostly too high, which only just passes, but is no better than guessing one value for all. The 16 free-energy barriers to a first reaction on metals were 26% off, mostly too low, which misses (rev-vdW-DF2 was 26% off, mostly too low, and misses). The 14 free-energy barriers to a layer's decomposition on metals were 51% off, mostly too high, which misses, and is no better than guessing one value for all (rev-vdW-DF2 was 50% off, and misses). The worst was four times too high, in a perfect layer that left its fragments no free site, and 3 more layers gave no value. The 10 chances that a precursor reacts at a collision were 4.2 decades off, too high in 8, which misses, and is no better than guessing one value for all (rev-vdW-DF2 was 4.0 decades off, too high in 8, and misses). About half of those references are our estimates from the dose that saturates a face, whereas the calculation is for its best site. The 12 chances that H₂ or CH₄ reacts at a collision with a metal were 1.6 decades off, too high in 12, which passes (rev-vdW-DF2 was 1.0 decades off, too high in 10, and passes). The 43 full layers' densities were 27% off, which misses. On metals the outcome was right for 42 of 43 molecules that react on heating, and 18 of 27 that leave whole, which misses. Another 5 of its slowest cases hadn't ended. No rate was checked for a precursor of Mo, Ru or Hf, on a native oxide, or for any precursor on a layer.", "The layer is one packing in a small periodic cell, on an ideal slab, and a missing molecule repeats in every cell. A real layer has a range of gaps, and boundaries and dirt, and can spread aside to make room. A co-reactant can also change it, as by hydrolysing a silane's remaining ligands. So these numbers don't say whether a real film grows. No barrier in a layer has been checked against a measurement.", "Forty cases on layers were searched again, from another seed and with twice the effort. In r²SCAN+rVV10, 76 bound states moved by 0.06 eV on average (5% of the binding), and three were lower by 0.2 to 0.9 eV. 126 reactions' tops moved by 0.15 eV (13% of their mean distance from the gas's level): 12 were lower by 0.2 to 1.3 eV, and 14 higher by 0.2 to 1.0. So the fastest rate at 250 °C moved over a hundredfold on 17 of 75 faces. Both searches share their potentials and their rules for sites, and can miss the same path.", "Outside the rates, energies are electronic ones, extrapolated to no smearing, with no zero-point, thermal or entropy terms and no spin–orbit coupling. They hold for this slab and coverage, and the slab's size wasn't varied for this case.", "These are calculated steps on ideal slabs, and no forecast of whether or where a film grows, even where the methods agree. A rule that we built on such steps called 22 of 50 published cases of selective deposition rightly (44%), where always saying “no selectivity” gets 25."], "on_the_full_layer": {"doubts": ["Some of these results are doubtful; see the notes after them."], "the_layer_alone": {"room_above_the_roomiest_site_Å": 2.9, "work_function_eV": 2.48, "dipole_e_Å": 0.0}, "binding": {"doubts": ["Some of these results are doubtful; see the notes after them."], "value": {"quantity": "adsorption energy of the whole precursor, which is negative where it binds", "eV": {"r²SCAN+rVV10": -1.81, "optB88-vdW": -1.63, "rev-vdW-DF2": -1.37}, "agreement": "The slab's 3 methods with dispersion agree on the sign, and span 0.44 eV, or 24% of r²SCAN+rVV10's value."}, "held_by": "the charge that it has traded with the surface, with no bond or hydrogen bond, going by distances", "shortest_distances_Å": {"its O to an inhibitor's H": 2.13}, "height_of_its_Ru_above_the_undisturbed_layer's_highest_heavy_atom_Å": 0.6, "bader_charge_of_the_bound_molecule_e": -0.98, "notes": ["optB88-vdW's values are less sure, since the program warned of the bound precursor and the layer alone (density in vacuum).", "rev-vdW-DF2's values are less sure, since the program warned of the bound precursor and the layer alone (density in vacuum)."], "notes_on_the_results": {"doubts": ["The bound precursor is partly or wholly an ion, with no bond to the face or the layer. Such ions repel, so this binding holds only for about one to a cell, and doesn't show that they would fill the sites. No hybrid checked that transfer of charge, which semilocal functionals tend to overstate.", "The program warned of the electronic state or energy of the bound precursor (density in vacuum)."]}}, "reactions": [{"sort": "scission of its Ru–O bond", "equation": "RuO₄ → RuO₃* + O*"}, {"sort": "the reaction of a pose as DFT relaxed it", "equation": "RuO₄ → its products* (Ru–O parted)", "outcome": "A pose that the learned potential had reached from the gas, with springs keeping the precursor whole, reacted as DFT relaxed it. No barrier before that pose was searched for.", "doubts": ["Some of these results are doubtful; see the notes after them."], "values": [{"quantity": "reaction energy with all the products on the surface, from the layer and the gas apart", "eV": {"r²SCAN+rVV10": -4.55, "optB88-vdW": -3.83, "rev-vdW-DF2": -3.41}, "agreement": "The slab's 3 methods with dispersion agree on the sign, and span 1.14 eV, or 25% of r²SCAN+rVV10's value."}], "notes": ["optB88-vdW's values are less sure, since the program warned of the products on the surface and the layer alone (density in vacuum).", "rev-vdW-DF2's values are less sure, since the program warned of the products on the surface and the layer alone (density in vacuum)."], "states": [{"state": "the products on the surface", "energy_eV": -4.55, "height_of_its_Ru_above_the_undisturbed_layer's_highest_heavy_atom_Å": -1.9, "bonded_neighbours_Å": {"Ru241": "O242 1.76, O245 1.98, O244 2.01, O243 2.05, C223 2.15, C222 2.30"}, "bader_charges_e": {"Ru241": 1.52}, "work_function_eV": 2.93, "dipole_e_Å": -0.46}], "notes_on_the_results": {"doubts": ["The program warned of the electronic state or energy of the products on the surface (density in vacuum)."]}}], "not_searched": ["No further reaction was searched, since in the learned potential the precursor reacts freely with the face itself."], "rates": {"celsius": [150, 250, 350], "gas_pressure_Pa": 10, "log10_collisions_with_a_site_per_second": [4.3, 4.3, 4.2], "the_whole_molecule": {"vibrations": "estimated", "entropy_of_adsorption_J_per_mol_K_at_250_C_and_1_bar": -141, "desorption": {"log10_prefactor_per_second_at_250_C": 15.4, "arrhenius_activation_energy_eV_at_250_C": {"r²SCAN+rVV10": 1.7, "rev-vdW-DF2": 1.25, "optB88-vdW": 1.52}, "log10_rate_constant_per_second": {"r²SCAN+rVV10": [-4.9, -1.0, 1.6], "rev-vdW-DF2": [0.4, 3.3, 5.2], "optB88-vdW": [-2.7, 0.8, 3.1], "spread": [5.3, 4.3, 3.6]}}, "log10_share_of_sites_taken_if_it_did_not_react": {"r²SCAN+rVV10": [0.0, 0.0, 0.0], "rev-vdW-DF2": [0.0, 0.0, -1.1], "optB88-vdW": [0.0, 0.0, 0.0], "spread": [0.0, 0.0, 1.1]}}, "reactions": [{"equation": "RuO₄ → RuO₃* + O*"}, {"equation": "RuO₄ → its products* (Ru–O parted)", "note": "No barrier was found on the path to its product, so its rate is an upper limit.", "vibrations": "estimated", "log10_rate_per_site_per_second_if_it_were_the_only_reaction": {"r²SCAN+rVV10": [4.3, 4.3, 4.2], "rev-vdW-DF2": [4.3, 4.3, 4.2], "optB88-vdW": [4.3, 4.3, 4.2], "spread": [0.0, 0.0, 0.0]}}]}, "notes_on_the_results": {"doubts": ["The program warned of the electronic state or energy of the layer alone (density in vacuum)."]}}, "on_the_layer_with_one_molecule_missing": {"doubts": ["Some of these results are doubtful; see the notes after them."], "the_layer_alone": {"room_above_the_roomiest_site_Å": 3.1, "work_function_eV": 2.53, "dipole_e_Å": -0.02}, "binding": {"doubts": ["Some of these results are doubtful; see the notes after them."], "value": {"quantity": "adsorption energy of the whole precursor, which is negative where it binds", "eV": {"r²SCAN+rVV10": -5.69, "optB88-vdW": -5.03, "rev-vdW-DF2": -4.6}, "agreement": "The slab's 3 methods with dispersion agree on the sign, and span 1.09 eV, or 19% of r²SCAN+rVV10's value."}, "held_by": "bonding of its O to the face's Ti and bonding of its Ru to the face's N", "shortest_distances_Å": {"its O to the face's Ti": 1.81}, "height_of_its_Ru_above_the_undisturbed_layer's_highest_heavy_atom_Å": -2.1, "bader_charge_of_the_bound_molecule_e": -2.23, "notes": ["optB88-vdW's values are less sure, since the program warned of the bound precursor and the layer alone (density in vacuum).", "rev-vdW-DF2's values are less sure, since the program warned of the bound precursor and the layer alone (density in vacuum)."], "notes_on_the_results": {"doubts": ["The program warned of the electronic state or energy of the bound precursor (density in vacuum)."]}}, "reactions": [{"sort": "scission of its Ru–O bond", "equation": "RuO₄ → RuO₃* + O*", "outcome": "DFT converged a saddle, which in the learned potential leads from the whole precursor to the products. On the way in between the inhibitors, the potential found no hump that lay above both its own top of the reaction and a level 1.1 eV under the gas.", "doubts": ["Some of these results are doubtful; see the notes after them."], "values": [{"quantity": "energy of the saddle, from the layer and the gas apart", "eV": {"r²SCAN+rVV10": -5.36, "optB88-vdW": -4.67, "rev-vdW-DF2": -4.2}, "agreement": "The slab's 3 methods with dispersion agree on the sign, and span 1.16 eV, or 22% of r²SCAN+rVV10's value."}, {"quantity": "barrier, from the bound precursor to the saddle", "eV": {"r²SCAN+rVV10": 0.34, "optB88-vdW": 0.36, "rev-vdW-DF2": 0.4}, "agreement": "The slab's 3 methods with dispersion span 0.06 eV, or 18% of r²SCAN+rVV10's value."}, {"quantity": "that top less the same reaction's on the clean face, each from its own reactants apart, in its own cell and at its own best site, which needn't be the same one", "eV": {"r²SCAN+rVV10": 1.63, "optB88-vdW": 1.39, "rev-vdW-DF2": 1.41}, "agreement": "The slab's 3 methods with dispersion agree on the sign, and span 0.24 eV, or 15% of r²SCAN+rVV10's value."}, {"quantity": "reaction energy with all the products on the surface, from the layer and the gas apart", "eV": {"r²SCAN+rVV10": -5.66, "optB88-vdW": -4.94, "rev-vdW-DF2": -4.45}, "agreement": "The slab's 3 methods with dispersion agree on the sign, and span 1.21 eV, or 21% of r²SCAN+rVV10's value."}], "notes": ["optB88-vdW's values are less sure, since the program warned of the reaction's top, the products on the surface and the layer alone (density in vacuum).", "rev-vdW-DF2's values are less sure, since the program warned of the reaction's top, the products on the surface and the layer alone (density in vacuum)."], "states": [{"state": "the reaction's top", "energy_eV": -5.36, "lengths_Å": {"Ru231–O233": 2.32, "Ru231–Ti135": 2.49, "O233–Ti138": 2.45}, "height_of_its_Ru_above_the_undisturbed_layer's_highest_heavy_atom_Å": -2.4, "bonded_neighbours_Å": {"Ti135": "O233 1.79, N147 2.13, N153 2.14, N152 2.19, N141 2.20, N115 2.33", "Ti138": "N141 2.09, N152 2.11, N174 2.15, N143 2.21, N144 2.23, N118 2.45, O233 2.45", "Ru231": "O235 1.72, O234 1.98, O232 2.01, O233 2.32, N153 2.26", "O233": "Ti135 1.79, Ti138 2.45, Ru231 2.32"}, "bader_charges_e": {"Ti135": 1.95, "Ti138": 2.02, "Ru231": 1.15, "O233": -1.05}, "work_function_eV": 3.02, "dipole_e_Å": -0.53}, {"state": "the products on the surface", "energy_eV": -5.66, "lengths_Å": {"Ru231–O233": 2.93, "Ru231–Ti135": 2.58, "O233–Ti138": 1.82}, "height_of_its_Ru_above_the_undisturbed_layer's_highest_heavy_atom_Å": -2.4, "bonded_neighbours_Å": {"Ti135": "O233 1.98, N141 2.14, N153 2.15, N147 2.15, N152 2.19, N115 2.36", "Ti138": "O233 1.82, N141 2.14, N152 2.15, N174 2.18, N143 2.30, N144 2.33", "Ru231": "O235 1.69, O232 1.96, O234 1.96, N153 2.32", "O233": "Ti138 1.82, Ti135 1.98"}, "bader_charges_e": {"Ti135": 1.94, "Ti138": 2.07, "Ru231": 1.06, "O233": -1.04}, "work_function_eV": 2.95, "dipole_e_Å": -0.47}], "positions_Å": {"the reaction's top": "N115 4.00 5.33 10.26; N118 5.34 2.68 10.27; Ti129 2.67 8.07 12.91; Ti130 5.31 9.15 12.80; Ti135 4.00 5.30 12.59; Ti136 6.73 6.65 12.81; Ti138 5.30 2.79 12.72; N141 6.08 4.67 12.23; N143 4.70 0.70 12.28; N144 7.36 2.06 12.29; N147 2.00 5.99 12.34; N152 3.29 3.25 12.30; N153 4.63 7.31 12.26; N174 5.89 1.99 14.63; Ru231 4.48 6.86 14.47; O232 3.91 8.77 14.24; O233 4.42 4.56 14.16; O234 6.14 7.90 14.18; O235 3.81 6.45 16.01"}, "notes_on_the_results": {"doubts": ["The program warned of the electronic state or energy of the reaction's top (density in vacuum).", "The program warned of the electronic state or energy of the products on the surface (density in vacuum)."]}}], "not_searched": ["No further reaction was searched, since in the learned potential the precursor reacts freely with the face itself."], "note_on_the_rates": "The bound precursor hardly leaves at these temperatures, so its metal is taken up however slowly it then reacts.", "rates": {"celsius": [150, 250, 350], "gas_pressure_Pa": 10, "log10_collisions_with_a_site_per_second": [4.3, 4.3, 4.2], "the_whole_molecule": {"vibrations": "estimated", "entropy_of_adsorption_J_per_mol_K_at_250_C_and_1_bar": -187, "desorption": {"log10_prefactor_per_second_at_250_C": 17.8, "arrhenius_activation_energy_eV_at_250_C": {"r²SCAN+rVV10": 5.67, "rev-vdW-DF2": 4.58, "optB88-vdW": 5.0}, "log10_rate_constant_per_second": {"r²SCAN+rVV10": [-49.7, -36.8, -28.1], "rev-vdW-DF2": [-36.8, -26.3, -19.2], "optB88-vdW": [-41.8, -30.4, -22.7], "spread": [12.9, 10.5, 8.9]}}, "log10_share_of_sites_taken_if_it_did_not_react": {"r²SCAN+rVV10": [0.0, 0.0, 0.0], "rev-vdW-DF2": [0.0, 0.0, 0.0], "optB88-vdW": [0.0, 0.0, 0.0], "spread": [0.0, 0.0, 0.0]}}, "reactions": [{"equation": "RuO₄ → RuO₃* + O*", "note": "By r²SCAN+rVV10 at 150 °C its product mostly falls back, so its rate rests on the assumed further step, and would be higher if that is quicker.", "vibrations": "from the clean face and estimated", "over_its_transition_state_from_the_bound_molecule": {"log10_prefactor_per_second_at_250_C": 13.2, "arrhenius_activation_energy_eV_at_250_C": {"r²SCAN+rVV10": 0.38, "rev-vdW-DF2": 0.45, "optB88-vdW": 0.4}, "log10_rate_constant_per_second": {"r²SCAN+rVV10": [8.7, 9.5, 10.1], "rev-vdW-DF2": [7.9, 8.9, 9.6], "optB88-vdW": [8.4, 9.3, 9.9], "spread": [0.8, 0.6, 0.5]}}, "log10_reverse_rate_constant_per_second": {"r²SCAN+rVV10": [8.8, 9.5, 9.9], "rev-vdW-DF2": [9.5, 10.0, 10.4], "optB88-vdW": [9.2, 9.8, 10.2], "spread": [0.7, 0.5, 0.5]}, "log10_rate_of_first_reaching_its_product_per_site_per_second": {"r²SCAN+rVV10": [4.3, 4.3, 4.2], "rev-vdW-DF2": [4.3, 4.3, 4.2], "optB88-vdW": [4.3, 4.3, 4.2], "spread": [0.0, 0.0, 0.0]}, "log10_rate_per_site_per_second": {"r²SCAN+rVV10": [-0.2, 0.0, 0.2], "rev-vdW-DF2": [-1.6, -1.1, -0.8], "optB88-vdW": [-0.8, -0.5, -0.2], "spread": [1.4, 1.1, 1.0]}}]}, "notes_on_the_results": {"doubts": ["The program warned of the electronic state or energy of the layer alone (density in vacuum)."]}}, "run_times": ["annealing of the layer with the learned potential PET-MAD and D3(BJ), 2 runs (230 to 240 atoms): 418 to 441 s each on 16 vCPUs (Intel Xeon).", "search for the precursor's poses on the layer with the learned potential PET-MAD and D3(BJ), 2 runs (235 to 245 atoms): 974 to 1,049 s each on 16 vCPUs (Intel Xeon).", "search for the precursor's reaction in the layer with the learned potential PET-MAD and D3(BJ), 2 runs (235 to 245 atoms): 2,867 to 3,477 s each on 16 vCPUs (AMD EPYC, Intel Xeon).", "r²SCAN+rVV10 relaxation of a molecule in the DFT code, with the learned potential PET-MAD choosing the steps (5 atoms): 27 s on 8 vCPUs (AMD EPYC).", "r²SCAN+rVV10 single point of a molecule in the DFT code, with a search for lower electronic states (5 atoms): 35 s on 8 vCPUs (AMD EPYC).", "r²SCAN+rVV10 relaxation, with the learned potential PET-MAD choosing the steps, 9 runs (230 to 245 atoms): 140 to 3,473 s each on 16 vCPUs (AMD EPYC, Intel Xeon).", "anneals by molecular dynamics, and relaxations with a learned potential, and not DFT, 4 runs (235 to 245 atoms): 85 to 254 s each on one shared H100.", "r²SCAN+rVV10 single point, with a search for lower electronic states, 9 runs (230 to 245 atoms): 888 to 6,460 s each on 16 vCPUs (AMD EPYC, Intel Xeon).", "r²SCAN+rVV10 relaxation, with the learned potential PET-MAD choosing the steps (245 atoms): 580 s on 32 vCPUs (AMD EPYC).", "r²SCAN+rVV10 single point, with a search for lower electronic states (245 atoms): 1,951 s on 32 vCPUs (Intel Xeon).", "r²SCAN+rVV10 search for a saddle in the DFT code, with the learned potential PET-MAD choosing the steps, 2 runs (235 to 245 atoms): 1,120 to 3,722 s each on 16 vCPUs (Intel Xeon).", "rev-vdW-DF2 single point, with a search for lower electronic states, 8 runs (230 to 245 atoms): 625 to 2,094 s each on 16 vCPUs (AMD EPYC, Intel Xeon).", "optB88-vdW single point, with a search for lower electronic states, 8 runs (230 to 245 atoms): 569 to 1,960 s each on 16 vCPUs (AMD EPYC, Intel Xeon).", "rev-vdW-DF2 single point of a molecule in the DFT code, with a search for lower electronic states (5 atoms): 14 s on 8 vCPUs (AMD EPYC).", "optB88-vdW single point of a molecule in the DFT code, with a search for lower electronic states (5 atoms): 13 s on 8 vCPUs (AMD EPYC).", "rev-vdW-DF2 single point, with a search for lower electronic states (245 atoms): 1,226 s on 32 vCPUs (Intel Xeon).", "optB88-vdW single point, with a search for lower electronic states (245 atoms): 750 s on 32 vCPUs (Intel Xeon)."]}